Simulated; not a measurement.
{"formula": "Y12Pd5In", "space_group": "Immm", "property": "relaxed structure and formation energy", "method": {"name": "r²SCAN", "program": "dft", "known_error": "On alloys and other crystals with few anions or none in our tests, it missed measured formation enthalpies by 0.05 eV per atom and volumes by 1.5% on average. Its competing phases and elements may have used any of our builds. Put on one zero, their energies agreed within 0.13 meV per atom in nine of ten, but about one magnetic run in fifty ended in another state."}, "notes": ["A learned potential took the relaxation's first steps, and DFT finished it. No distortion of lower symmetry was looked for, except any that an order of spins or orbitals brings, so the crystal may be unstable against one.", "The hull is built from a list of measured and predicted phases of these elements, in the same method. Most of those were relaxed by a learned potential and then loosely by DFT, which in a few left the potential's cell as it was.", "In our tests the cohesive energies of 22 transition metals missed by 0.4 eV per atom on average, and a compound carries its elements' errors in proportion.", "The states at the Fermi level are averaged over about 0.1 eV.", "A label such as Y1 counts that element's sites, in the structure's order.", "The formation energy is relative to hcp Y (ferromagnetic in r²SCAN, unlike the real metal; the moments lower that metal by about 40 meV per Y atom), fcc Pd (ferromagnetic in r²SCAN, unlike the real metal; the moments lower that metal by about 10 meV per Pd atom) and tetragonal In.", "Our list of phases has no other structure of this formula, so none was compared."], "values": {"formation_energy_eV_per_atom": -0.61, "energy_above_hull_meV_per_atom": 4, "cohesive_energy_eV_per_atom": 4.63, "band_gap_eV": 0.0, "states_at_fermi_level_per_eV_per_atom": 0.79, "unenhanced_sommerfeld_coefficient_mJ_per_K2_per_mol_of_atoms": 1.87, "density_g_per_cm3": 5.97, "volume_Å3_per_atom": 26.49, "magnetic_order": "none", "dimensions_of_bonding": 3, "is_polar": false, "nearest_neighbours_Å": {"Y–Pd": 2.74, "Y–In": 3.36}, "neighbours": {"Y1": "3 Pd (1 at 2.77, 1 at 2.94 and 1 at 3.38 Å, the nearest two 74° apart), 1 In at 3.40 Å and 9 Y at 3.58 to 3.72 Å", "Y2": "3 Pd (1 at 2.74 and 2 at 2.98 Å), 1 In at 3.36 Å and 10 Y at 3.54 to 3.79 Å", "Y3": "4 Pd (2 at 2.99, 1 at 3.24 and 1 at 3.30 Å), 9 Y at 3.56 to 3.79 Å and 1 In at 3.69 Å", "Pd1": "8 Y (4 at 2.94 and 4 at 3.30 Å) and 2 Pd at 3.44 Å", "Pd2": "8 Y (2 at 2.77, 4 at 2.98 and 2 at 3.24 Å) and 2 Pd at 2.91 and 3.44 Å", "Pd3": "8 Y (2 at 2.74, 4 at 2.99 and 2 at 3.38 Å) and 1 Pd at 2.75 Å", "In": "12 Y (4 at 3.36, 4 at 3.40 and 4 at 3.69 Å) [icosahedron]"}, "lowest_mixture_of_other_formulas": [{"formula": "Y3Pd", "space_group": "Pnma", "share_of_atoms": 0.37, "formation_energy_eV_per_atom": -0.481, "structure_is_from": "the Materials Project"}, {"formula": "Y14Pd3In3", "space_group": "P4_2/nmc", "share_of_atoms": 0.37, "formation_energy_eV_per_atom": -0.533, "structure_is_by_analogy": true}, {"formula": "YPd", "space_group": "Cmcm", "share_of_atoms": 0.259, "formation_energy_eV_per_atom": -0.921, "structure_is_from": "the Materials Project"}], "energy_above_that_mixture_meV_per_atom": 4}, "structure": {"cell": {"a": 9.509, "b": 9.79, "c": 10.245}, "sites": [["Y", "8l", 0, 0.1899, 0.2218], ["Y", "8m", 0.3005, 0, 0.3271], ["Y", "8n", 0.292, 0.1816, 0], ["Pd", "2a", 0, 0, 0], ["Pd", "4g", 0, 0.3512, 0], ["Pd", "4j", 0.5, 0, 0.1341], ["In", "2c", 0.5, 0.5, 0]], "relaxed_in": "r²SCAN", "before_relaxation": {"source": "a calculated one from the Alexandria database", "space_group": "Immm", "cell": {"a": 9.536, "b": 9.724, "c": 10.315}, "sites": [["Y", "8l", 0, 0.1902, 0.2268], ["Y", "8m", 0.2991, 0, 0.3264], ["Y", "8n", 0.2866, 0.1811, 0], ["Pd", "2a", 0, 0, 0], ["Pd", "4g", 0, 0.3494, 0], ["Pd", "4j", 0.5, 0, 0.1328], ["In", "2c", 0.5, 0.5, 0]]}}, "notes_on_the_results": {"notes": ["The relaxed crystal is itself among the listed phases, one from Alexandria.", "No lower state came from starting with parallel or opposed spins."]}, "run_times": {"relaxation_and_ground_state": ["The learned potential PET-MAD, first guess at the structure, which DFT may not use (18 atoms): 13 s on 4 vCPUs (AMD EPYC).", "r²SCAN single point, 9 runs (18 atoms): from 21 s (4×4×4 k-mesh, light settings) to 1.9 min (4×4×4 k-mesh, spin-polarised, light settings) on 4 vCPUs (Intel Xeon), summing to 11 min.", "r²SCAN single point, 2 runs (18 atoms, 4×4×4 k-mesh, spin-polarised, light settings): 17 to 30 s each on 16 vCPUs (Intel Xeon).", "r²SCAN relaxation (18 atoms, 96 k-points, 5 steps): 42 s on 16 vCPUs (Intel Xeon).", "r²SCAN single point with band energies (18 atoms, 96 k-points, bands at 107 k-points): 76 s on 16 vCPUs (Intel Xeon).", "Together these used 88 vCPU-minutes."]}}